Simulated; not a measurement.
{"formula": "Ag3SiF7", "space_group": "Cm", "property": "surface energy and band edges", "of": {"face": "(1 1 0)", "terminations": ["Ag, with F at 0.38 Å beneath it as cut", "F, with Ag at 0.54 Å, F at 1.10 Å and SiF2 at 1.61 Å beneath it as cut"]}, "method": {"name": "r²SCAN on a slab", "program": "dft"}, "notes": ["The cut breaks 6.9 Ag–F (2.22 to 2.44 Å) bonds per nm², besides 13.7 Ag–F (2.66 to 2.77 Å) contacts, for the two new faces together.", "The slab's two sides differ, so its energy and stress are their means, and any pair of numbers is in the order of the terminations.", "The slab is bare and stoichiometric. A learned potential (PET-OMat) chose its cut.", "The remaining notes are on the crystal's structure and ground state.", "r²SCAN puts Cu's and Ag's filled d levels too high, so such a compound's gap is typically 1 to 2 eV too narrow, and can close."], "caution": "Some of these results are doubtful; see the notes after them.", "values": {"mean_surface_energy_J_per_m2": null, "ionisation_energy_eV": null, "electron_affinity_eV": null}, "structure": {"cell": {"a": 7.152, "b": 7.198, "c": 5.945, "beta": 111.52}, "sites": [["Ag", "2a", 0, 0, 0], ["Ag", "4b", 0.0599, 0.2254, 0.4437], ["Si", "2a", 0.5027, 0, 0.9668], ["F", "2a", -0.0767, 0, 0.5881], ["F", "2a", 0.3993, 0, 0.1877], ["F", "2a", 0.6093, 0, 0.7573], ["F", "4b", 0.168, 0.3337, 0.1284], ["F", "4b", 0.3427, 0.1677, 0.8193]], "relaxed_in": "r²SCAN", "starting_structure": "a calculated one from the Alexandria database", "slab": {"atoms": 55, "thickness_A": 24.4, "surface_cell": {"a": 5.07, "b": 5.95, "gamma": 105.0}}}, "ground_state": {"method": "r²SCAN", "program": "dft", "energy_above_hull_meV_per_atom": 26, "magnetic_order": "none"}, "notes_on_the_results": {"notes": ["As cut, the slab has an electric field inside, from a polar cut or from charge that passes between its sides, and it wasn't relaxed. Another termination of this face needn't have one. Such a field tilts a slab's levels, and makes its energy depend on its thickness. So its figures are unreliable, and none is given as a value.", "The remaining notes are on the crystal's structure and ground state.", "The crystal's relaxation moved far from the starting structure."], "on_the_method": {"known_error": "None applies, since it gives no value."}}, "run_times": {"this_property": ["The learned potential PET-OMat, first guess at the structure, which DFT may not use (11 atoms): 11 s on 4 vCPUs (AMD EPYC).", "The learned potential PET-OMat, screening and relaxations of candidate slabs, 6 runs (at most 128 atoms): from 2.1 min (1 face) to 7.6 min (13 faces) on 16 vCPUs, summing to 22 min.", "r²SCAN single point, 26 runs: from 22 s (66 atoms, 12 k-points, cell with vacuum) to 9.8 min (77 atoms, 72 k-points, cell with vacuum) on 16 vCPUs, summing to 78 min.", "r²SCAN single point, 7 runs: from 15 s (11 atoms, 80 k-points) to 46 s (44 atoms, 6 k-points, cell with vacuum) on 4 vCPUs (Intel Xeon), summing to 2.5 min.", "r²SCAN relaxation in a fixed cell, 2 runs (9 k-points, cell with vacuum): 62 s (44 atoms, 12 steps) and 97 s (66 atoms, 9 steps) on 16 vCPUs (Intel Xeon).", "r²SCAN single point with band energies (66 atoms, 12 k-points, bands at 29 k-points, cell with vacuum): 2.4 min on 16 vCPUs (Intel Xeon).", "r²SCAN single point with band energies, 2 runs (11 atoms, bands at 1 k-point): 11 s (45 k-points) and 14 s (75 k-points) on 4 vCPUs (Intel Xeon).", "HSE06 single point with band energies (11 atoms, 75 k-points, bands at 2 k-points): 26 s on 16 vCPUs (Intel Xeon).", "HSE06 single point (44 atoms, 6 k-points, cell with vacuum): 2.1 min on 16 vCPUs (Intel Xeon).", "Together these used 29 vCPU-hours.", "These runs were for 10 cuts of its faces together."]}}